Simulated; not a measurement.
{"formula": "SrAg2O2", "space_group": "I4_1/amd", "property": "large polarons", "method": {"name": "r²SCAN, by Fröhlich's model and Feynman's solution of it, from the band masses, the Born charges and the vibrations at Γ", "program": "dft", "known_error": "In our tests on six simple semiconductors and halides, the electrons' coupling lay within 20% of the value that follows from measurements in five (listed by Devreese, arXiv:cond-mat/0004497) and was half of it in CuCl (whose measured phonon we took from memory), and holes, edges of d or f bands and compounds of Pb, Bi or Po weren't tested."}, "notes": ["Masses are in electron masses, at the polar phonons' energy from each band edge, and α is the Fröhlich coupling. The model leaves out short-range forces, which can trap a carrier whatever its α.", "The remaining notes are on the crystal's structure and ground state.", "r²SCAN puts Cu's and Ag's filled d levels too high, so such a compound's gap is typically 0.8 to 1.5 eV too narrow, and can close."], "structure": {"origin_choice": 2, "cell": {"a": 5.613, "c": 10.589}, "sites": [["Ag", "8c", 0, 0, 0], ["Sr", "4b", 0, 0.25, 0.375], ["O", "8e", 0, 0.25, 0.1464]], "relaxed_in": "r²SCAN", "starting_structure": "a calculated one, made by putting other elements into a structure from the Materials Project or the Crystallography Open Database and relaxing it with the learned potential PET-OMat"}, "values": {"electron_frohlich_coupling": 3.55, "electron_polaron_binding_meV": 102, "electron_polaron_mass_m_e": 2.3, "hole_frohlich_coupling": 3.3, "hole_polaron_binding_meV": 96, "hole_polaron_mass_m_e": 2.9, "mean_longitudinal_polar_phonon_meV": 27}, "ground_state": {"method": "r²SCAN", "program": "dft", "energy_above_hull_meV_per_atom": 49, "magnetic_order": "none"}, "notes_on_the_results": {"notes": ["ε∞ is 5.49 and ε₀ is 25.9, and 1/ε∞ − 1/ε₀, as a mean over directions, is 0.138. The longitudinal polar modes that screen most lie between 14 and 70 meV. One mean stands for them only roughly.", "Electrons, at Γ: the conductivity mass is 0.85, and α uses ⟨√m⟩² = 1.1. Summed over the polar modes, α is 3.55, and with a mean phonon of 27 meV the length √(ħ/2mω) is 11.0 Å. The polaron is bound by 102 meV, and its mass is 2.3. With the band's anisotropy, the coupling adds to the polaron's mass, to first order, as α = 4.60 would in a round band. By direction and band, the masses run from about 0.37 to 2.5 or more, so one mass stands for them only roughly.", "Holes, at Γ: the conductivity mass is 1.3, and α uses ⟨√m⟩² = 1.1, over 2 bands. Summed over the polar modes, α is 3.30, and with a mean phonon of 28 meV the length √(ħ/2mω) is 11.3 Å. The polaron is bound by 95.7 meV, and its mass is 2.9. With the band's anisotropy, the coupling adds to the polaron's mass, to first order, as α = 3.66 would in a round band. The bands' mixing, which is left out, would make the polaron heavier. By direction and band, the masses run from about 0.23 to 2.7 or more, so one mass stands for them only roughly. The band is no ellipsoid, and by a rough estimate its warping could change the polaron's mass by a tenth to a fifth.", "Each band within 0.12 eV of an edge is calculated out to 0.4 Å⁻¹ from it, and interpolated smoothly between the calculated directions. The conductivity mass is from the carriers' mean squared speed in those bands, by Boltzmann's weights. Their kT is set to two fifths of the phonons' energy, so that a parabolic band's current would be carried at that energy.", "For the coupling and the range of masses, a band is taken as a parabola in each direction, which understates α and the polaron's mass where it flattens further out. Where it doesn't reach the phonons' energy, the parabola is fitted where it comes nearest to that, and is rough. In the coupling, a split-off band counts by its Boltzmann factor at 300 K, or is left out if it's over 0.04 eV away and flat in some direction. A polaron's mass is the conductivity mass times the factor that Feynman's whole solution gives for the ellipsoid that best fits its band.", "The remaining notes are on the crystal's structure and ground state.", "The crystal's relaxation began in space group C2/c with 10 atoms in the primitive cell, and ended within 0.03 Å of the higher symmetry of space group I4_1/amd."]}, "run_times": {"this_property": ["r²SCAN DFPT Γ-point phonons, permittivity and Born charges with their ground state (10 atoms, 100 k-points, further k-points of its own for the field's response): 53 s on 16 vCPUs (Intel Xeon).", "r²SCAN DFPT Γ-point phonons with their ground state (10 atoms, 392 k-points): 68 s on 16 vCPUs (AMD EPYC).", "r²SCAN single point with band energies (10 atoms, 60 k-points, bands at 105 k-points): 24 s on 4 vCPUs (Intel Xeon).", "Together these used 34 vCPU-minutes."]}}